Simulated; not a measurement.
{"material": "BiClTe on GaSe", "family": "stacked monolayers of unlike semiconductors", "design": {"first": "GaSe", "second": "BiClTe"}, "what": "The band offsets of one monolayer on another. The barrier for an electron is the second sheet's conduction edge less the first's, and for a hole the first's valence edge less the second's. Where a sheet's two faces are of different elements, the one named last faces the other sheet. A polar sheet's free structure may be given either way up. No sheet's stability was tested. Structures are Cartesian, in Å.", "method": "The programs are VASP 6.6.1 (our patched build r9) and our DFT code, both without spin polarisation. Each free sheet is relaxed in r²SCAN+rVV10 in VASP, within its structure type, after a rough relaxation in PBEsol. Its band edges against the vacuum are from HSE06 in VASP, plus a shift by spin–orbit coupling. Its r²SCAN edges, which are given for comparison, are also VASP's, without the coupling. For GaSe, the spin–orbit shift is from r²SCAN in VASP. For BiClTe, the spin–orbit shift is the difference between HSE06's bands with and without the coupling, in our DFT code. That sheet's bands are then interpolated onto a finer k-mesh, with the help of r²SCAN's bands with the coupling, also from our DFT code. The rise in the vacuum level across BiClTe is from HSE06 in VASP, plus what the coupling adds to it in our DFT code's HSE06. A slightly strained common cell gives the spacing, the binding and the dipole that joining makes, which is added to the offsets. The stack is relaxed in r²SCAN+rVV10 in VASP, with no dipole correction. Its binding and dipole are from single points in r²SCAN+rVV10 in our DFT code, with a dipole correction and without spin–orbit coupling. The common cell stands for a twisted or incommensurate stack, on which the spacing and binding depend. The sheets' mixing of states and screening of each other are left out, as are excitons, and an alloy is one ordered cell. The check against measurements used only VASP, with spin–orbit shifts from r²SCAN, so the steps in our DFT code are untested against measurement.", "check_against_measurements": {"summary": "No barrier for electrons was scored against a measurement in this family. Five between dichalcogenides of Mo, W or Pt were missed by 0.07 eV on average (Baranowski 2017, Li 2021, Catanzaro 2023, Zhao 2024, Zhang 2025). The one that was found for another sheet, from MoS₂ into BN, is converted from two measurements for holes that disagree (Xing 2020, Huberich 2026), and the calculation is 1.3 eV under their mean. The barrier for holes failed its check, mostly through doubtful measurements that it missed by up to 2.8 eV, as from WSe₂ into SnS₂ (Zribi 2019). It was 0.4 to 0.5 eV too small into BN from three dichalcogenides (Ulstrup 2019, Sushko 2020, Magorrian 2022), and 0.4 too large from MoSe₂ into PbI₂ (Xiao 2020). From WS₂ into GaS it is 0.97 eV, against 0.58 for stoichiometric GaS and 0.92 for a sulphur-poor film (Lu 2021). The least change below is a guess from those misses. No binding energy was checked.", "properties": {"barrier for electrons": {"bar": "unchecked", "least_change_taken_as_resolved": "0.6 eV"}}, "failed": {"barrier for holes": "an error in a change of 1.12 eV, against a bar of 0.35 and 1.07 for predicting no change, mostly through three doubtful measurements among nine"}}, "caution": "Some of these results are doubtful; see the notes after them.", "first": {"name": "GaSe", "formula": "GaSe", "structure_type": "like GaSe, with pairs of bonded cations", "edges_against_the_facing_vacuum_eV": {"r2SCAN": {"valence": -6.069, "conduction": -3.491}, "HSE06": {"valence": -6.356, "conduction": -3.353}, "HSE06_with_spin_orbit_shift": {"valence": -6.333, "conduction": -3.35}}, "edges_in_this_cell's_zone": ["0.28 Å⁻¹ from Γ", "Γ"], "gap_eV": 2.983, "least_direct_gap_eV": 3.05, "vacuum_rise_from_far_to_facing_side_eV": 0.0, "before_relaxing": {"symbols": ["Se", "Ga", "Ga", "Se"], "cell": [[3.7268, 0.0, 0.0], [-1.8634, 3.227503, 0.0], [0.0, 0.0, 18.655148]], "positions": [[0.0, 2.151669, 7.0], [0.0, 0.0, 8.107574], [0.0, 0.0, 10.547574], [0.0, 2.151669, 11.655148]]}, "relaxed": {"symbols": ["Se", "Ga", "Ga", "Se"], "cell": [[3.751026, 0.0, 0.0], [-1.875513, 3.248484, 0.0], [0.0, 0.0, 18.760122]], "positions": [[-0.0, 2.165656, 7.0], [-0.0, 0.0, 8.164081], [-0.0, 0.0, 10.596041], [-0.0, 2.165656, 11.760122]]}}, "second": {"name": "BiClTe", "formula": "BiTeCl", "structure_type": "octahedra, like CdI₂", "edges_against_the_facing_vacuum_eV": {"r2SCAN": {"valence": -6.131, "conduction": -3.958}, "HSE06": {"valence": -6.347, "conduction": -3.876}, "HSE06_with_spin_orbit_shift": {"valence": -5.883, "conduction": -4.546}}, "edges_in_this_cell's_zone": ["Γ", "Γ"], "gap_eV": 1.337, "least_direct_gap_eV": 1.337, "vacuum_rise_from_far_to_facing_side_eV": -1.3, "before_relaxing": {"symbols": ["Cl", "Bi", "Te"], "cell": [[3.7752, 0.0, 0.0], [-1.8876, 3.269419, 0.0], [0.0, 0.0, 17.550974]], "positions": [[0.0, 2.179613, 7.0], [0.0, 0.0, 8.489593], [1.8876, 1.089806, 10.550974]]}, "relaxed": {"symbols": ["Cl", "Bi", "Te"], "cell": [[4.247868, 0.0, 0.0], [-2.123934, 3.678762, 0.0], [0.0, 0.0, 17.38931]], "positions": [[-0.0, 2.452508, 7.0], [-0.0, 0.0, 8.623537], [2.123934, 1.226254, 10.38931]]}}, "alignment": "type I, with both carriers lowest in BiClTe", "barriers_from_first_into_second_eV": {"electron": -1.177, "hole": -0.469}, "stack": {"principal_strains": [[-0.0096, -0.0096], [0.0099, 0.0099]], "spacing_A": 3.712, "rigid_binding_meV_per_A2": 11.31, "rise_of_second_sheet_by_the_dipole_eV": 0.019, "before_relaxing": {"symbols": ["Se", "Ga", "Ga", "Se", "Se", "Ga", "Ga", "Se", "Se", "Ga", "Ga", "Se", "Se", "Ga", "Ga", "Se", "Cl", "Bi", "Te", "Cl", "Bi", "Te", "Cl", "Bi", "Te"], "cell": [[7.430139, 0.0, 0.0], [-3.715069, 6.43469, 0.0], [0.0, 0.0, 25.578432]], "positions": [[0.0, 2.144897, 7.0], [0.0, 0.0, 8.164081], [0.0, 0.0, 10.596041], [0.0, 2.144897, 11.760122], [-1.857535, 5.362241, 7.0], [-1.857535, 3.217345, 8.164081], [-1.857535, 3.217345, 10.596041], [-1.857535, 5.362241, 11.760122], [3.71507, 2.144897, 7.0], [3.71507, 0.0, 8.164081], [3.71507, 0.0, 10.596041], [3.71507, 2.144897, 11.760122], [1.857535, 5.362241, 7.0], [1.857535, 3.217345, 8.164081], [1.857535, 3.217345, 10.596041], [1.857535, 5.362241, 11.760122], [2.786713, 0.17, 18.578432], [4.02507, 2.314897, 16.954895], [1.548357, 2.314897, 15.189122], [-0.928356, 2.314897, 18.578432], [0.31, 4.459793, 16.954895], [-2.166713, 4.459793, 15.189122], [2.786713, 4.459793, 18.578432], [0.31, 0.17, 16.954895], [5.263426, 0.17, 15.189122]]}, "relaxed": {"symbols": ["Se", "Ga", "Ga", "Se", "Se", "Ga", "Ga", "Se", "Se", "Ga", "Ga", "Se", "Se", "Ga", "Ga", "Se", "Cl", "Bi", "Te", "Cl", "Bi", "Te", "Cl", "Bi", "Te"], "cell": [[7.430139, 0.0, 0.0], [-3.715069, 6.43469, 0.0], [0.0, 0.0, 25.849891]], "positions": [[-0.000564, 2.14524, 7.000662], [-0.000812, 0.000495, 8.177812], [-0.001972, 0.00176, 10.60547], [-0.006216, 2.144787, 11.791453], [-1.857069, 5.362699, 7.002252], [5.571799, 3.217431, 8.178976], [5.570884, 3.216249, 10.608442], [-1.854455, 5.37018, 11.778013], [3.715065, 2.14509, 7.0], [3.716648, 0.001029, 8.178423], [3.718416, 0.003319, 10.606815], [3.716568, 2.14533, 11.797888], [1.857608, 5.360869, 7.001307], [1.857433, 3.215517, 8.179299], [1.857902, 3.213274, 10.609273], [1.859451, 5.353953, 11.785541], [2.783042, 0.163347, 18.849891], [4.025224, 2.314664, 17.251256], [1.554964, 2.315906, 15.496021], [-0.921356, 2.314335, 18.84959], [0.310232, 4.459032, 17.250935], [-2.171064, 4.449437, 15.505466], [2.783828, 4.468171, 18.847295], [0.309556, 0.170971, 17.250624], [5.260657, 0.178915, 15.499565]]}}, "notes_on_the_results": {"warnings": ["One barrier is too near zero for this method to settle the type of alignment."]}, "run_times": ["HSE06 bands of a free sheet in our DFT code, on 12×12 k-points (3 atoms): 20 s on 16 vCPUs (Intel Xeon).", "HSE06 bands of a free sheet with spin–orbit coupling in our DFT code, on 12×12 k-points (3 atoms): 348 s on 16 vCPUs (Intel Xeon).", "r²SCAN bands of a free sheet with spin–orbit coupling in our DFT code, on 24×24 k-points (3 atoms): 67 s on 16 vCPUs (AMD EPYC).", "single point in r²SCAN+rVV10, in our DFT code, 3 runs (9 to 25 atoms): 7 to 32 s each on 8 vCPUs (AMD EPYC)."]}